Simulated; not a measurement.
{"property": "capture of carriers at a defect's level", "host": "tetragonal SrTiO₃", "formula": "SrTiO3", "space_group": "I4/mcm", "defect": "Pt on a site of Ti", "symbol": "Pt_Ti", "level": "(0/-1)", "series": ["Capture at the levels of Pt_Ti in tetragonal SrTiO₃", "Capture at the (0/-1) level of Pt_Ti in tetragonal SrTiO₃, alone and with a neighbouring defect", "Capture at the (0/-1) level of defects on a site of Ti in tetragonal SrTiO₃", "Capture at the (0/-1) level of Pt on a cation's site, in several hosts"], "method": "Every value is calculated by DFT, and not measured, in our plane-wave PAW DFT code. Each is under its method's name: the screened hybrid HSE06; DD-r²SCAN, which is r²SCAN with a share of 1/ε∞ = 0.177 of unscreened exact exchange; the middle-range hybrid HISS; or plain r²SCAN, whose gap is too narrow. The cell has 130 sites, on r²SCAN's lattice, with one mean-value k-point and smooth cutoffs centred on 510 eV (HSE06 and HISS) and 570 eV (DD-r²SCAN and r²SCAN). Each charge's start came from a search of many sites, shapes and spins in r²SCAN and HSE06. HSE06 relaxed those starts. To find two states that a downhill path joins, one charge's structure is then given the other charge and relaxed. Each method relaxed both states at those spins, and followed each along the line through the minima, with closed shells kept unpolarised. Lower electronic states were searched for at both minima's structures, and not at the other points. The points take a looser SCF tolerance than the default, which moved a test's energy by under 0.2 meV. Where the carrier leaves its orbital on the defect, the difference of the two curves is extended as a straight line. Levels have Kumagai and Oba's correction (Phys. Rev. B 89, 195205), and count from that method's own band edges. The ions beyond the cell are added, as a second vibration that a point charge displaces, to the relaxation energies, Huang–Rhys factors, light, barriers and cross-sections. Cross-sections follow Alkauskas, Yan and Van de Walle (Phys. Rev. B 90, 075202), on each method's anharmonic curves. All take HSE06's electron–phonon coupling with the bands within 26 meV of the edge, uncorrected for the cell's charge, and a point charge's Sommerfeld factor at HSE06's harmonic mean mass. That analysis is by our own code. There is no spin–orbit coupling, dispersion term, vibrational entropy or narrowing of the gap by vibrations.", "lab_check": {"result": "This kind missed most of the marks that were set before it was compared with measurements. Only its levels passed. The figures are HSE06's, mostly for Si, Ge and GaN, and no gate oxide or silicon nitride was checked.", "levels": "Passed in HSE06 and DD-r²SCAN, and missed in the other two. 55 of 57 were found, and missed by 0.13 eV on average (10% of the gap), and by up to 0.67. DD-r²SCAN's missed by 0.13, HISS's by 0.18 and r²SCAN's by 0.28. Differences within a host missed by 0.14 eV, which is 90% of their mean size, though those over 0.2 eV had the right sign in 93% of pairs. The only three in oxides (Ga₂O₃ and ZnO) were all about 0.4 eV too shallow (34 to 71% of their depth). HSE06's gaps of GaN and AlN are 8% too narrow, and the other hybrids' 5 to 16% too wide. Oxides' gaps may be further off.", "relaxation_energies": "Missed. 20 were too large by 0.17 eV on average (53% of the measured mean), as an offset and not a factor, and the other hybrids' were larger still. In GaN about 0.07 eV of that comes from how the measured ones are defined. Changes within a host were good to 28%, and those over 0.1 eV had the right sign in 96% of pairs. Ten phonon energies were 37% too low, largely as they leave out the ions beyond the cell.", "light": "Missed. All 16 energies were too low, by 0.45 eV on average (17%; DD-r²SCAN's missed by 12% and HISS's by 11%) and by up to 1.3 in ZnO, though changes over 0.2 eV within a host all had the right sign. Ten widths in GaN were within 11% on average, but their order was unreliable.", "cross_sections": "Missed badly. 30 of 44 got a value. The 16 that release under three times their relaxation energy were off by a median factor of 10, and by up to 10⁵. The other 14 were off by a median factor of about 6,000, and by up to 10¹⁰ or more, nearly all too low, as were all 7 at attractive centres.", "barriers": "Missed. The cross-sections' own had a value for only 11, which missed by 0.02 eV on average, or as much as their size. Of the 16 classical barriers on the curves, 8 were under 0.1 eV, and the rest were 0.12 to 2.3 eV. So a high barrier or a small cross-section here doesn't show that the real capture is slow."}, "known_error": "A random sample, of 69 levels of 25 defects, was repeated in HSE06 in a cell about twice as large, at one k-point. In gaps over 2 eV the levels moved by 0.3% of the gap on average, the relaxation energies by 1.5% of their mean and the barriers by 5% of theirs. In narrower gaps those were 1.3%, 7% and 27%, the last mostly in a few cases. Cross-sections typically moved under twofold, but at worst by over 10⁵ (in Ge). By the later, fuller set of those repeats, about one in nine distances between the minima, and one in seven Huang–Rhys factors, moved by 10% or more. Searching 26 crossings in all coordinates changed their barriers by about 20% of their mean, and lowered 5 by over 0.1 eV. In a small cell, VASP's HSE06 repeated 172 sums of the two relaxation energies to 0.3% of their mean in the wider gaps, and to 0.5% in the narrower. In one more it ended in another electronic state, and was 55% higher. A barrier that rests on an extended curve is rough. Searching 47 defects again, with three times the random moves, found a state that was over 0.1 eV lower at 5 of their 154 stable charges (3%), all in oxides.", "definitions": "Q is the mass-weighted distance along the straight line from the higher charge's minimum (x = 0) to the lower's (x = 1). A charge's relaxation energy is its energy at the other's structure above its own minimum. Its phonon energy is from the cell's curvature along Q about that minimum, and its Huang–Rhys factor counts the phonons in its relaxation. A barrier on the curves is the least classical energy at which the two states meet, with the carrier at its band's edge. Tunnelling or a crossing off the line can make a real activation energy far lower, and a repulsive centre's field adds to it. Marcus's is (released − λ)²/4λ, for the mean relaxation energy λ, where the two are within twofold. A capture is inverted if it releases more than the final charge's relaxation energy. Light's energies are vertical ones, between the level and that band's edge. They're given where they lie in the gap and both charges keep the carrier on the defect, and don't show that it glows. A width is at half height, for a Gaussian. It takes one vibration along the line for all those in the cell, and so is narrower than they would give wherever soft and stiff ones both take part. A cross-section is for direct capture by many phonons alone, into one final structure, and is the coefficient over √(3kT/m), with the density-of-states mass. It leaves out capture through excited or hydrogen-like states, other vibrations, Auger capture and light, so a real one can be far larger. The carrier is taken to be in its band, though many oxides trap holes by themselves. A host's atom between the sites, with an empty site beside it, has sometimes just swung aside by about 1 Å, with its bonds whole. A small v is a vacancy.", "notes_with_values_in_HSE06_unless_they_name_another_method": ["This host has a very soft polar vibration, so its values depend more than most on the cell and the lattice.", "Some of these results are doubtful; see the notes after them."], "band_gap_eV": {"HSE06": 3.35, "DD-r²SCAN": 3.75, "HISS": 4.06, "r²SCAN": 2.3}, "level_above_valence_band_eV": {"HSE06": 3.27, "DD-r²SCAN": 3.45, "HISS": 3.75, "r²SCAN": 2.67}, "distance_between_the_minima_u½Å": {"HSE06": 2.94, "DD-r²SCAN": 3.2, "HISS": 3.31, "r²SCAN": 5.81}, "longest_move_of_an_atom_Å": {"HSE06": 0.26, "DD-r²SCAN": 0.28, "HISS": 0.28, "r²SCAN": 0.33}, "part_of_each_relaxation_energy_from_ions_beyond_the_cell_eV": 0.31, "states": [{"charge": 0, "net_spin_μB": 0, "structure_in_HSE06": "One Pt lies on a 6-fold site of Ti, with 6 O at 1.98 to 1.99 Å.", "relaxation_energy_eV": {"HSE06": 1.43, "DD-r²SCAN": 1.44, "HISS": 1.58, "r²SCAN": 1.21}, "phonon_energy_meV": {"HSE06": 34, "DD-r²SCAN": 32, "HISS": 32, "r²SCAN": 16}, "Huang_Rhys_factor": {"HSE06": 36.0, "DD-r²SCAN": 39.0, "HISS": 43.0, "r²SCAN": 58.0}}, {"charge": -1, "net_spin_μB": 1, "structure_in_HSE06": "One Pt lies on a 6-fold site of Ti, with 6 O at 2.01 to 2.18 Å.", "relaxation_is_a_rough_one_from_an_extended_curve_in": "HSE06, DD-r²SCAN, HISS and r²SCAN", "relaxation_energy_eV": {"HSE06": 1.33, "DD-r²SCAN": 1.36, "HISS": 1.49, "r²SCAN": 1.09}, "phonon_energy_meV": {"HSE06": 32, "DD-r²SCAN": 30, "HISS": 31, "r²SCAN": 16}, "Huang_Rhys_factor": {"HSE06": 35.0, "DD-r²SCAN": 39.0, "HISS": 42.0, "r²SCAN": 53.0}}], "electron_capture": {"reaction": "Pt_Ti(0) + e⁻ → Pt_Ti(-1)", "centre": "neutral", "energy_released_eV": {"HSE06": 0.08, "DD-r²SCAN": 0.3, "HISS": 0.31, "r²SCAN": -0.37}, "barrier_rests_on_an_extended_curve_in": "HSE06, DD-r²SCAN and r²SCAN", "Marcus's_barrier_eV": {"HSE06": 0.3, "DD-r²SCAN": 0.22, "HISS": 0.24, "r²SCAN": 0.5}, "absorbed_light_that_frees_the_carrier_eV": {"HSE06": 1.51, "DD-r²SCAN": 1.74, "HISS": 1.89, "r²SCAN": 0.84}, "direct_multiphonon_cross_section_at_300_K_cm²": {"HSE06": 1.3e-20, "DD-r²SCAN": 5.6e-19, "HISS": 1.5e-19, "r²SCAN": 6.8e-24}, "its_range_among_the_hybrids_in_decades": 1.6, "in_HSE06": {"coupling_eV_per_u½Å": 0.011, "coupling_taken_at": "Pt_Ti(-1)", "Sommerfeld_factor_at_300_K": 1.0, "coefficient_at_300_K_cm³_per_s": 1.5e-13, "cross_section_cm²": {"150 K": 1.5e-23, "450 K": 2.3e-19}, "its_activation_energy_near_300_K_eV": 0.21}}, "hole_capture": {"reaction": "Pt_Ti(-1) + h⁺ → Pt_Ti(0)", "centre": "attractive", "energy_released_eV": {"HSE06": 3.27, "DD-r²SCAN": 3.45, "HISS": 3.75, "r²SCAN": 2.67}, "Marcus's_barrier_eV": {"HSE06": 0.65, "DD-r²SCAN": 0.75, "HISS": 0.79, "r²SCAN": 0.5}, "emitted_light_eV": {"HSE06": 1.84, "DD-r²SCAN": 2.01, "HISS": 2.17, "r²SCAN": 1.46}, "its_width_at_0_K_eV": {"HSE06": 0.59, "DD-r²SCAN": 0.58, "HISS": 0.6, "r²SCAN": 0.48}, "doubts_on_the_cross_section": "An attractive centre often captures much faster through its hydrogen-like states.", "direct_multiphonon_cross_section_at_300_K_cm²": {"HSE06": 3.8e-22, "DD-r²SCAN": 3e-23, "HISS": 7.9e-24, "r²SCAN": 5.6e-21}, "its_range_among_the_hybrids_in_decades": 1.7, "in_HSE06": {"coupling_eV_per_u½Å": 0.013, "coupling_taken_at": "Pt_Ti(-1)", "Sommerfeld_factor_at_300_K": 1.3, "coefficient_at_300_K_cm³_per_s": 2.5e-15, "cross_section_cm²": {"150 K": 3.2e-23, "450 K": 4.2e-21}, "its_activation_energy_near_300_K_eV": 0.14}}, "agreement_between_methods": {"the_level_lies": {"in the gap's upper half": "HSE06, DD-r²SCAN and HISS", "outside the gap": "r²SCAN"}, "the_lower_barrier_on_the_curves_is": {"the electron's": "HSE06, DD-r²SCAN, HISS and r²SCAN"}, "the_electron's_capture_is": {"not inverted": "HSE06, DD-r²SCAN, HISS and r²SCAN"}, "the_hole's_capture_is": {"inverted": "HSE06, DD-r²SCAN, HISS and r²SCAN"}, "range_of_λ_among_the_hybrids_as_percent_of_its_mean": 11}, "atoms_in_HSE06": {"orbital_that_takes_the_carrier": "By Löwdin's projections at x = 0.5 and one k-point, which can make like atoms differ, it has 44% on Pt1 (mostly d), 12% on O3 (mostly p), 11% on O6 (mostly p), 6% on Ti1 (mostly d) and 6% on Ti3 (mostly d), and 4% on the half of the atoms that is furthest from the defect.", "bonds_and_near_distances_that_change_most_Å_from_0_to_-1": ["O3–Pt1 1.982 → 2.173", "Sr5–O3 2.841 → 3.028", "O6–Pt1 1.992 → 2.176", "Sr3–O6 2.863 → 3.043", "Ti3–O3 1.979 → 1.809", "Sr7–O8 2.699 → 2.835"], "columns": "atom | place at x = 0, in Å from the defect's middle | move to x = 1, in Å | moments at x = 0 and 1, in μB | Bader charges likewise", "nearest_atoms": ["Pt1 | 0.00 0.00 0.00 | 0.00 -0.01 -0.01 | 0.00 0.60 | 1.71 1.40", "O1 | -1.34 -1.46 0.08 | -0.05 0.01 0.06 | 0.00 0.01 | -1.24 -1.25", "O2 | 1.47 -1.32 -0.06 | -0.02 -0.06 -0.10 | 0.00 0.01 | -1.24 -1.25", "O3 | -0.10 -0.01 -1.98 | -0.17 0.09 -0.18 | 0.00 0.11 | -1.24 -1.24", "O4 | 1.34 1.47 -0.07 | 0.04 -0.02 -0.06 | 0.00 0.01 | -1.23 -1.25", "O5 | -1.47 1.34 0.07 | 0.02 0.04 0.08 | 0.00 0.01 | -1.24 -1.24", "O6 | 0.10 0.01 1.99 | 0.17 -0.03 0.16 | 0.00 0.11 | -1.24 -1.23", "Sr1 | 0.00 2.73 1.93 | -0.01 -0.02 0.00 | 0.00 0.00 | 1.64 1.64", "Sr2 | 2.76 -0.04 1.92 | 0.03 0.01 0.00 | 0.00 0.00 | 1.64 1.64", "Sr3 | -2.77 -0.05 1.92 | -0.01 0.00 0.01 | 0.00 0.00 | 1.64 1.64", "Sr4 | -0.01 2.72 -2.00 | 0.00 -0.01 -0.01 | 0.00 0.00 | 1.64 1.64", "Sr5 | 2.74 -0.04 -2.00 | 0.01 0.00 -0.01 | 0.00 0.00 | 1.64 1.64", "Sr6 | 0.00 -2.80 1.92 | -0.01 0.01 0.00 | 0.00 0.00 | 1.64 1.64", "Sr7 | -2.75 -0.04 -1.99 | -0.03 0.01 0.00 | 0.00 0.00 | 1.64 1.64", "Ti1 | 0.00 -0.07 3.90 | 0.01 0.00 0.02 | 0.00 0.05 | 2.40 2.38", "Ti2 | 2.75 -2.82 -0.05 | 0.00 0.02 -0.01 | 0.00 0.00 | 2.40 2.40", "Ti3 | 0.00 -0.06 -3.96 | -0.01 -0.01 0.01 | 0.00 0.05 | 2.40 2.38", "O7 | -1.33 1.46 -3.96 | -0.04 0.00 -0.16 | 0.00 0.00 | -1.35 -1.34", "O8 | -1.44 -1.32 -3.97 | 0.02 -0.05 -0.12 | 0.00 0.00 | -1.35 -1.35", "Ti4 | 2.75 -2.83 -3.94 | 0.00 0.00 -0.01 | 0.00 0.00 | 2.41 2.40"]}, "curves_in_HSE06": {"columns": "x | Q in u½Å | the cell's energy in eV above its own minimum, of Pt_Ti(0) | of Pt_Ti(-1). Brackets mark a point that the curve leaves out, as one charge's electrons are changing their state there or before it, and a dash one that wasn't obtained.", "points": ["-1.35 | -3.96 | 2.617 | (2.980)", "-1.01 | -2.97 | 1.417 | (1.794)", "-0.68 | -2.00 | 0.615 | (1.006)", "-0.34 | -1.01 | 0.151 | (0.555)", "0.00 | 0.00 | 0.000 | (0.415)", "0.25 | 0.74 | 0.075 | (0.487)", "0.50 | 1.47 | 0.291 | 0.252", "0.75 | 2.21 | 0.641 | 0.065", "1.00 | 2.94 | 1.117 | 0.000", "1.37 | 4.03 | 2.038 | 0.145", "1.75 | 5.15 | 3.239 | 0.604", "2.14 | 6.29 | 4.699 | 1.402", "2.54 | 7.48 | (6.405) | 2.599"]}, "host_crystal": {"primitive_cell_Å": ["-5.5178 0.0000 0.0000", "0.0000 -5.5178 0.0000", "2.7589 2.7589 3.9129"], "supercell_matrix": [[-2, 1, 0], [-1, -1, 1], [2, 1, 3]], "nearest_image_Å": 12.3, "means_over_directions_in_r²SCAN": {"optical_permittivity": 5.65, "static_permittivity": 335.0, "mean_longitudinal_optical_phonon_meV": 91}, "masses_of_one_band_and_valley_in_HSE06": {"electron": {"density_of_states": 1.0, "harmonic_mean": 0.59}, "hole": {"density_of_states": 3.2, "harmonic_mean": 1.2}}}, "notes_on_the_results": {"notes_with_values_in_HSE06_unless_they_name_another_method": ["In r²SCAN the level lies outside the gap, so one of the two charges would give up its carrier to a band.", "In the search for starts, HSE06's perfect cell of this host gained energy by distorting, and a defect's two charges may take unequal parts of that gain."]}, "run_times": ["HSE06 relaxation and search for lower electronic states in our DFT code, 3 runs (130 atoms): 26 to 37 s each on one H100.", "HSE06 in our DFT code: both charges' relaxations, the points of both curves, and the searches for lower electronic states (130 atoms): 212 s on one H100.", "HSE06 relaxation of the perfect supercell, and band edges in the primitive cell, in our DFT code (130 atoms): 22 s on one H100.", "HSE06 electron–phonon couplings with the band edges in our DFT code (130 atoms): 80 s on one H100.", "DD-r²SCAN in our DFT code: both charges' relaxations, the points of both curves, and the searches for lower electronic states (130 atoms): 247 s on one H100.", "DD-r²SCAN relaxation of the perfect supercell, and band edges in the primitive cell, in our DFT code (130 atoms): 21 s on one H100.", "HISS in our DFT code: both charges' relaxations, the points of both curves, and the searches for lower electronic states (130 atoms): 383 s on one H100.", "HISS relaxation of the perfect supercell, and band edges in the primitive cell, in our DFT code (130 atoms): 38 s on one H100.", "r²SCAN in our DFT code: both charges' relaxations, the points of both curves, and the searches for lower electronic states (130 atoms): 863 s on 32 vCPUs (AMD EPYC 9755).", "r²SCAN relaxation of the perfect supercell, and band edges in the primitive cell, in our DFT code (130 atoms): 24 s on 32 vCPUs (AMD EPYC 9755)."]}